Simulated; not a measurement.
{"title": "H* + H* → H₂(g), at the two atoms of one dimer (Si–H and Si–H) on Si(001)-2×1, with one Ga atom in the nearest like top site that isn't bonded to the site", "sort": "recombinative desorption", "process": "epitaxy on Si from the vapour, or its doping, pretreatment or contamination", "equation": "H* + H* → H₂(g)", "surface": "Si(001)-2×1, with one Ga atom in the nearest like top site that isn't bonded to the site: rows of dimers, eight to a cell. It is clean but for the reacting site. The site is the two atoms of one dimer (Si and Si), which each bear H. In the equation, * marks a group on the surface.", "series": [{"series": "recombinative desorption, as a guest atom changes (reaction: H* + H* → H₂(g); crystal: Si; face: (001)-2×1; cover of the other sites: none; at the two atoms of one dimer (Si–H and Si–H))", "what_changes": "a guest atom", "here": "with one Ga atom in the nearest like top site that isn't bonded to the site"}, {"series": "recombinative desorption, as the reaction changes (crystal: Si; face: (001)-2×1; cover of the other sites: none; site: the two atoms of one dimer; a guest atom: with one Ga atom in the nearest like top site that isn't bonded to the site)", "what_changes": "the reaction", "here": "H* + H* → H₂(g), at the two atoms of one dimer (Si–H and Si–H)"}, {"series": "recombinative desorption, as the cover of the other sites changes (reaction: H* + H* → H₂(g); crystal: Si; face: (001)-2×1; a guest atom: with one Ga atom in the nearest like top site that isn't bonded to the site; at the two atoms of one dimer (Si–H and Si–H))", "what_changes": "the cover of the other sites", "here": "none"}, {"series": "recombinative desorption, as the site changes (reaction: H* + H* → H₂(g); crystal: Si; face: (001)-2×1; cover of the other sites: none; a guest atom: with one Ga atom in the nearest like top site that isn't bonded to the site)", "what_changes": "the site", "here": "at the two atoms of one dimer (Si–H and Si–H)"}], "method": {"slab": "The slab has 7 atomic layers, and was built at the bulk's r²SCAN+rVV10 lattice constants. Its lowest two layers are held, as is the underside's ending of H. The top's reconstruction and cover were chosen, and weren't tested against others. For this record DFT relaxed all but the 64 held atoms of the slab's 146 (GaSi₁₁₁H₃₄), in a periodic cell of 15.37 by 15.37 Å at 90° (2.36 nm²) that is 22.5 Å high.", "dft": "Plane-wave PAW DFT in our DFT code, with a cutoff of 510 eV (around which the plane waves fade out), the single k-point (0.25, 0.25), Gaussian smearing of 0.02 eV and a dipole correction. Each gas is one molecule in a box, at the same cutoff. Structures were converged on r²SCAN+rVV10's own forces, to 0.03 eV/Å unless a doubt says otherwise, by our optimiser, in which a learned potential only chooses the next point. Each energy is then a single point with a search for lower electronic states, magnetic ones included. The values in HSE06-D3(BJ), rev-vdW-DF2 and RPBE are such single points on r²SCAN+rVV10's structures, and not those methods' own minima or saddles. RPBE has no dispersion term, so can put a state that dispersion binds, as it does a large adsorbed molecule, far too high.", "search": "Paths were searched with the potential PET-MAD (PET-MAD-S 1.6, learned from r²SCAN without spin), with D3(BJ) added. From 3 choices of reacting atoms it relaxed 97 poses with the bonds half made, tried to climb from 4 of them to saddles, and drove the bonds from 10 other starts, and found 14 paths, repeats included. 2 of the lowest paths were then tried in DFT. The record gives one that runs downhill from the gas if there is one, and otherwise the lowest, preferring those without side reactions. Each saddle has a negative curvature in DFT, and was followed down on both sides. A lower path, or another reaction altogether, may exist.", "zero_point_terms": "They are harmonic, from the vibrations of 8 atoms at and around the reacting bonds, with all the others held. Each is for r²SCAN+rVV10's own states, and needn't suit a method whose value is between others.", "warnings": "The optimiser's points go through the program's interface for dynamics, which can warn of a trajectory's energy whenever the search jumps to an unrelated structure. A real change of electronic state at a given structure shows against its single point, and is then listed as a doubt."}, "known_errors": ["This sort of step missed our check against measurements. Against 6 measured barriers to the desorption of H₂ from Si, Ge and diamond, and of HCl and HBr from Ge, with zero-point terms added and the lowest of our mechanisms for each, r²SCAN+rVV10 was off by 0.33 eV on average (15% of their mean size), and too high in 4. On the same structures the error was 0.34 eV (15%) in HSE06-D3(BJ), 0.43 eV (19%) in rev-vdW-DF2, 0.49 eV (21%) in RPBE. Of 8 differences over 0.3 eV between those cases, r²SCAN+rVV10 had the right sign in 8, and was off by 0.63 eV (39%) on average. Most of the references rest on desorption peaks with an assumed prefactor, and are uncertain by about 15%. The largest misses, on diamond, are each for one mechanism. ", "In 94 random steps of this kind, a second search with two to four times the tries found a path more than 0.1 eV lower, or one with no barrier, in 6, where barriers averaged 1.0 eV. Six slower ones hadn't ended, and neither search can find a mechanism that wasn't among its routes.", "On our structures, mostly of non-metals, VASP's single points repeated 133 of r²SCAN+rVV10's barriers to 0.008 eV on average (1% of their mean size), and 159 reaction energies to 0.012 eV (1%). A finer k-mesh moved such values by under 0.01 eV on average (under 1%), and by 0.17 eV at most.", "Energies are electronic ones, extrapolated to no smearing, with no zero-point, thermal or entropy terms and no spin–orbit coupling. They hold for this slab and coverage, and the slab's size wasn't varied for this case."], "reacting_bonds": {"site_and_mechanism": "the two groups join and leave", "bonds_to_form": ["H145–H146"], "bonds_to_break": ["Si11–H145", "Si12–H146"], "pairs_that_the_search_drew_together": ["Si11–H146"]}, "outcome": "One saddle was found on the path.", "values": [{"quantity": "barrier", "definition": "The energy of the saddle less that of the surface before the step.", "eV": {"r²SCAN+rVV10": 2.57, "HSE06-D3(BJ)": 2.53, "rev-vdW-DF2": 2.4, "RPBE": 2.41}, "agreement": "The slab's 3 methods with dispersion span 0.17 eV, or 7% of r²SCAN+rVV10's value.", "zero_point_term_to_add_eV": {"r²SCAN+rVV10": -0.1}}, {"quantity": "reverse barrier", "definition": "The energy of the saddle less that of the path's end.", "eV": {"r²SCAN+rVV10": 0.52, "HSE06-D3(BJ)": 0.55, "rev-vdW-DF2": 0.63, "RPBE": 0.7}, "agreement": "The slab's 3 methods with dispersion span 0.11 eV, or 21% of r²SCAN+rVV10's value.", "zero_point_term_to_add_eV": {"r²SCAN+rVV10": 0.01}}, {"quantity": "reaction energy", "definition": "The energy of the products apart less that of the surface before the step. It's negative where the step releases energy. The surface after is the lowest of 3 relaxed forms.", "eV": {"r²SCAN+rVV10": 2.1, "HSE06-D3(BJ)": 2.06, "rev-vdW-DF2": 1.82, "RPBE": 1.69}, "agreement": "The slab's 3 methods with dispersion agree on the sign, and span 0.28 eV, or 13% of r²SCAN+rVV10's value. RPBE, without dispersion, has the same sign as r²SCAN+rVV10.", "zero_point_term_to_add_eV": {"r²SCAN+rVV10": -0.16}}, {"quantity": "reaction energy before anything leaves", "definition": "The energy of the path's end less that of the surface before the step.", "eV": {"r²SCAN+rVV10": 2.05, "HSE06-D3(BJ)": 1.98, "rev-vdW-DF2": 1.76, "RPBE": 1.71}, "agreement": "The slab's 3 methods with dispersion agree on the sign, and span 0.29 eV, or 14% of r²SCAN+rVV10's value. RPBE, without dispersion, has the same sign as r²SCAN+rVV10.", "zero_point_term_to_add_eV": {"r²SCAN+rVV10": -0.11}}, {"quantity": "desorption energy of what leaves", "definition": "The energy of the products apart less that of the path's end. It includes the surface's relaxation afterwards, and no barrier to it was searched for.", "eV": {"r²SCAN+rVV10": 0.05, "HSE06-D3(BJ)": 0.09, "rev-vdW-DF2": 0.06, "RPBE": -0.02}, "agreement": "The slab's 3 methods with dispersion agree on the sign, and span 0.04 eV.", "zero_point_term_to_add_eV": {"r²SCAN+rVV10": -0.05}}], "rate_constants": {"about": "log₁₀ of rates in s⁻¹ over one saddle at one site, by harmonic transition-state theory. Each takes its method's energies, and r²SCAN+rVV10's quantum vibrations of the atoms that the zero-point terms cover, with those under 50 cm⁻¹ raised to that. The spread is that of the methods with dispersion. It isn't the whole error, since tunnelling, other paths, anharmonic motion and the other atoms' entropy are left out. None is given where a barrier is too low for the theory, or from a molecule that the method binds by under 3kT. They haven't been checked against measurements, and aren't rates of growth or etching.", "tables": [{"of": "From the surface before the step over the saddle.", "rates": [{"celsius": 400, "log10_per_second": {"r²SCAN+rVV10": -5.2, "HSE06-D3(BJ)": -4.9, "rev-vdW-DF2": -4.0, "RPBE": -4.1}, "spread_in_decades": 1.2}, {"celsius": 600, "log10_per_second": {"r²SCAN+rVV10": -0.9, "HSE06-D3(BJ)": -0.7, "rev-vdW-DF2": 0.0, "RPBE": -0.1}, "spread_in_decades": 0.9}, {"celsius": 800, "log10_per_second": {"r²SCAN+rVV10": 1.8, "HSE06-D3(BJ)": 1.9, "rev-vdW-DF2": 2.6, "RPBE": 2.5}, "spread_in_decades": 0.8}, {"celsius": 1000, "log10_per_second": {"r²SCAN+rVV10": 3.6, "HSE06-D3(BJ)": 3.8, "rev-vdW-DF2": 4.3, "RPBE": 4.2}, "spread_in_decades": 0.7}]}]}, "notes": ["HSE06-D3(BJ)'s values are less sure, since the program warned of the surface before the step, the saddle, the path's end and the surface after the step (dispersion reference change)."], "states": {"about": "All of these are r²SCAN+rVV10's, unless a key names another method. An atom's number is its place in the cell, and a bonded neighbour is any atom within about 1.3 times the sum of the covalent radii, which at a saddle can be a mere contact. Energies count from the surface before the step, with any arriving gas far away. An imaginary wavenumber is from DFT's curvature along a direction that the optimiser's model gave, so its size is a lower limit. Stiff vibrations are the harmonic ones above 1300 cm⁻¹, of the atoms around the reacting bonds alone. Bader's charges are left out where their basins were doubtful, and on a slab with covalent bonds between like atoms, where their signs can mislead. Löwdin's are on another scale, and are too positive by the electrons that their orbitals miss, as their mean shows. Atoms' moments are Hirshfeld's. A slab's gap and edges are those of the whole thin slab at its k-points, surface states and underside included, so they aren't the material's own. Those points omit Γ, so they can overstate even the slab's gap, and serve only to compare states. Where a molecule has no bound empty level, its LUMO is a state of its box. The dipole is the whole cell's, and is positive where its positive end is on top.", "in_order": [{"state": "the surface before the step", "is": "a minimum", "energy_eV": 0.0, "lengths_Å": {"H145–H146": 3.47, "Si11–H145": 1.49, "Si12–H146": 1.49, "Si11–H146": 3.27}, "stiff_vibrations_per_cm": [2161, 2168], "bonded_neighbours_Å": {"Si11": "H145 1.49, Si23 2.34, Si27 2.35, Si12 2.41", "Si12": "H146 1.49, Si28 2.36, Si24 2.36, Si11 2.41", "H145": "Si11 1.49", "H146": "Si12 1.49"}, "loewdin_charges_e": {"Si11": 0.17, "Si12": 0.17, "H145": -0.04, "H146": -0.04, "mean of all atoms": 0.04}, "moments_muB": {"cell": 1.0, "Si8": 0.58}, "gap_eV": {"r²SCAN+rVV10": 0.61, "HSE06-D3(BJ)": 0.98}, "band_edges_from_the_vacuum_eV": {"r²SCAN+rVV10": {"highest_filled": -5.2, "lowest_empty": -4.59}, "HSE06-D3(BJ)": {"highest_filled": -5.35, "lowest_empty": -4.38}}, "dipole_e_Å": -0.15}, {"state": "the path's start", "is": "a minimum", "energy_eV": 0.0, "lengths_Å": {"H145–H146": 3.49, "Si11–H145": 1.49, "Si12–H146": 1.49, "Si11–H146": 3.28}}, {"state": "the saddle", "is": "a saddle", "energy_eV": 2.57, "lengths_Å": {"H145–H146": 0.97, "Si11–H145": 1.68, "Si12–H146": 2.06, "Si11–H146": 1.74}, "angles_deg": {"Si11–H145–H146": 77, "Si12–H146–H145": 149}, "imaginary_wavenumber_per_cm": 874, "stiff_vibrations_per_cm": [1409, 1845], "bonded_neighbours_Å": {"Si11": "H145 1.68, H146 1.74, Si23 2.32, Si27 2.33, Si12 2.43", "Si12": "Si28 2.37, Si24 2.39, Si11 2.43", "H145": "H146 0.97, Si11 1.68", "H146": "H145 0.97, Si11 1.74"}, "loewdin_charges_e": {"Si11": 0.26, "Si12": -0.19, "H145": 0.05, "H146": 0.15, "mean of all atoms": 0.04}, "moments_muB": {"cell": 1.0, "Si8": 0.57}, "gap_eV": {"r²SCAN+rVV10": 0.57, "HSE06-D3(BJ)": 0.93}, "dipole_e_Å": -0.13}, {"state": "the path's end", "is": "a minimum", "energy_eV": 2.05, "lengths_Å": {"H145–H146": 0.74, "Si11–H145": 3.17, "Si12–H146": 3.93, "Si11–H146": 3.07}, "stiff_vibrations_per_cm": [4373], "bonded_neighbours_Å": {"Si11": "Si23 2.31, Si27 2.31, Si12 2.33", "Si12": "Si11 2.33, Si28 2.38, Si24 2.39", "H145": "H146 0.74", "H146": "H145 0.74"}, "loewdin_charges_e": {"Si11": 0.25, "Si12": -0.14, "H145": 0.04, "H146": 0.04, "mean of all atoms": 0.04}, "moments_muB": {"cell": 1.0, "Si8": 0.57}, "gap_eV": {"r²SCAN+rVV10": 0.56, "HSE06-D3(BJ)": 0.92}, "dipole_e_Å": -0.2}, {"state": "the surface after the step", "is": "a minimum", "bonded_neighbours_Å": {"Si11": "Si23 2.31, Si27 2.31, Si12 2.33", "Si12": "Si11 2.33, Si28 2.38, Si24 2.39"}, "loewdin_charges_e": {"Si11": 0.24, "Si12": -0.13, "mean of all atoms": 0.04}, "moments_muB": {"cell": 1.0, "Si8": 0.57}, "gap_eV": {"r²SCAN+rVV10": 0.56, "HSE06-D3(BJ)": 0.92}, "band_edges_from_the_vacuum_eV": {"r²SCAN+rVV10": {"highest_filled": -5.21, "lowest_empty": -4.65}, "HSE06-D3(BJ)": {"highest_filled": -5.36, "lowest_empty": -4.44}}, "dipole_e_Å": -0.23}, {"state": "the leaving gas", "is": "a molecule of H₂", "lengths_Å": {"H145–H146": 0.74}, "stiff_vibrations_per_cm": [4432], "bonded_neighbours_Å": {"H145": "H146 0.74", "H146": "H145 0.74"}, "loewdin_charges_e": {"H145": 0.04, "H146": 0.04, "mean of all atoms": 0.04}, "homo_lumo_gap_eV": {"r²SCAN+rVV10": 10.91, "HSE06-D3(BJ)": 11.49}}]}, "structures": {"about": "Positions in Å of the reacting groups and the atoms that hold them, with the vacuum along +z. The slab is periodic in its plane, so two bonded atoms may be printed a cell apart. The minima and saddles are r²SCAN+rVV10's.", "the path's start": "Si11 8.39 7.74 15.00; Si12 10.80 7.69 14.99; Si23 7.74 5.85 13.79; Si24 11.46 5.77 13.78; Si27 7.81 9.68 13.80; Si28 11.43 9.59 13.74; H145 7.88 7.74 16.40; H146 11.37 7.74 16.37", "the saddle": "Si11 8.57 7.74 14.65; Si12 10.94 7.69 15.20; Si23 7.73 5.77 13.78; Si24 11.45 5.81 13.81; Si27 7.81 9.76 13.77; Si28 11.43 9.53 13.79; H145 8.22 7.76 16.30; H146 9.19 7.73 16.29", "the path's end": "Si11 8.74 7.76 14.52; Si12 10.95 7.68 15.24; Si23 7.73 5.82 13.79; Si24 11.47 5.83 13.81; Si27 7.79 9.75 13.82; Si28 11.44 9.51 13.80; H145 6.97 8.01 17.13; H146 7.67 7.98 17.39"}, "run_times": ["relaxations with the learned potential PET-MAD and D3(BJ) (146 atoms): 128 s on 8 vCPUs (AMD EPYC).", "r²SCAN+rVV10 relaxation in our DFT code, with the learned potential PET-MAD choosing the steps, 6 runs (144 to 146 atoms): 292 to 626 s each on 16 vCPUs (AMD EPYC).", "r²SCAN+rVV10 single point in our DFT code, with a search for lower electronic states, 9 runs (144 to 146 atoms): 152 to 282 s each on 16 vCPUs (AMD EPYC, Intel Xeon).", "search for the step's paths with the learned potential PET-MAD and D3(BJ) (146 atoms): 1,305 s on 16 vCPUs (AMD EPYC).", "r²SCAN+rVV10 search for saddles and their ends in our DFT code, with the learned potential PET-MAD choosing the steps (146 atoms): 1,924 s on 16 vCPUs (AMD EPYC).", "r²SCAN+rVV10 relaxation of a molecule in our DFT code, with the learned potential PET-MAD choosing the steps (2 atoms): 47 s on 8 vCPUs (Intel Xeon).", "r²SCAN+rVV10 single point of a molecule in our DFT code, with a search for lower electronic states (2 atoms): 27 s on 8 vCPUs (AMD EPYC).", "rev-vdW-DF2 single point of a molecule in our DFT code, with a search for lower electronic states (2 atoms): 19 s on 8 vCPUs (AMD EPYC).", "RPBE single point of a molecule in our DFT code, with a search for lower electronic states (2 atoms): 10 s on 8 vCPUs (AMD EPYC).", "HSE06-D3(BJ) single point of a molecule in our DFT code, with a search for lower electronic states (2 atoms): 17 s on 8 vCPUs (AMD EPYC).", "rev-vdW-DF2 single point in our DFT code, with a search for lower electronic states (146 atoms): 158 s on 16 vCPUs (AMD EPYC).", "RPBE single point in our DFT code, with a search for lower electronic states (146 atoms): 85 s on 16 vCPUs (AMD EPYC).", "HSE06-D3(BJ) single point in our DFT code, with a search for lower electronic states (146 atoms): 23 s on one H200.", "rev-vdW-DF2 single points on 3 structures in our DFT code, with a search for lower electronic states (146 atoms): 362 s on 16 vCPUs (AMD EPYC).", "RPBE single points on 3 structures in our DFT code, with a search for lower electronic states (146 atoms): 333 s on 16 vCPUs (AMD EPYC).", "HSE06-D3(BJ) single points on 3 structures in our DFT code, with a search for lower electronic states (146 atoms): 57 s on one H200.", "r²SCAN+rVV10 force constants by finite differences in our DFT code, 4 runs (144 to 146 atoms): 1,160 to 1,583 s each on 16 vCPUs (AMD EPYC, Intel Xeon).", "r²SCAN+rVV10 force constants by finite differences in our DFT code (2 atoms): 35 s on 8 vCPUs (AMD EPYC)."]}